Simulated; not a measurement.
{"formula": "FeNi4", "space_group": "I4/m", "property": "magnetic ground state among collinear orders", "method": {"name": "r²SCAN", "program": "dft", "known_error": "On metals of V to Ni other than oxides and halides in our tests, it told rightly whether a magnet has a net moment or is an antiferromagnet in 82 of 96, made strong magnets' net moments 14% too large on average, and gave moments to 13 of 22 that have no magnetic order. Its competing phases and elements may have used one too. Put on one zero, their energies agreed within 0.13 meV per atom in nine of ten, but about one magnetic run in fifty ended in another state."}, "notes": ["The moments are spins alone, and a site's is that within a sphere whose radius is about 0.4 of its atom's shortest bond.", "Moments that are too large can reverse the polarisation's sign, as they do in iron.", "r²SCAN puts the magnetic metals Cr, Fe and Co too low in energy beside many of their compounds, so one that has been made can seem unstable, most of all where that element is among its competing phases.", "In our tests r²SCAN made most magnetic metals' net moments too large, a few by over half. A weak moment can be several times too large, and even a large one may not be real."], "caution": "Some of these results are doubtful; see the notes after them.", "values": {"magnetic_order": "ferromagnetic", "kind_of_order_is_decided_in_this_method": true, "net_moment_μB_per_formula_unit": 5.82, "magnetisation_T": 1.26, "site_moments_μB": {"Fe": 3.09, "Ni": 0.77}, "spin_polarisation_at_fermi_level_percent": -72, "list_of_orders": [{"order": "parallel spins", "energy_meV_per_magnetic_atom": 0}, {"order": "spins opposed in none of the Fe–Fe pairs at 3.51 Å, half at 4.29 Å and all at 5.54 Å", "energy_meV_per_magnetic_atom": 71}, {"order": "spins opposed in half of the Fe–Fe pairs at 3.51 Å, 3/4 at 4.29 Å and 1/4 at 5.54 Å", "energy_meV_per_magnetic_atom": 93}, {"order": "spins opposed in none of the Fe–Fe pairs at 3.51 Å, all at 4.29 Å and none at 5.54 Å", "energy_meV_per_magnetic_atom": 95}, {"order": "spins opposed in all of the Fe–Fe pairs at 3.51 Å, half at 4.29 Å and half at 5.54 Å", "energy_meV_per_magnetic_atom": 96}]}, "measured": ["Measured on Ni80Fe20 (Fm-3m): saturation magnetisation 1.04 T (298 K).", "Measured on Ni80Fe20 (Fm-3m): saturation magnetisation 1.06 T.", "Measured on Fe0.2Ni0.8 (alloy, Fm-3m): saturation moment per atom 1.04 μB.", "Measured on Ni0.8Fe0.2 (alloy, Fm-3m): saturation moment per atom 1 μB."], "structure": {"cell": {"a": 5.539, "c": 3.514}, "sites": [["Fe", "2a", 0, 0, 0], ["Ni", "8h", 0.1985, 0.3991, 0]], "relaxed_in": "r²SCAN", "starting_structure": "a calculated one from the Alexandria database"}, "ground_state": {"method": "r²SCAN", "program": "dft", "energy_above_hull_meV_per_atom": 44}, "notes_on_the_results": {"notes": ["By their coarse meshes of k-points, the list's energies can be several meV off.", "The polarisation is averaged over about 0.1 eV, and is negative since it favours the minority spin.", "This is the lowest state found from nine collinear starts. The list's distances and energies, per Fe or Ni atom, are from rougher runs with fewer k-points, on the structure relaxed from parallel spins. With the two compared states relaxed and with the full k-points, the best other state lies 70 meV per Fe or Ni atom higher. The list leaves out further states, from +97 up."]}}